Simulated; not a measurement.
{"material": "I4₁/amd ZrSiO₄(100) on Fm-3m TaC(100)", "what": "A dielectric film's permittivity, and the inverse capacitance of its ideal interface, calculated in r²SCAN+rVV10", "check_against_measurements": "The interface capacitance from this method failed its check against measurements, so it is only an ideal, abrupt interface's and shouldn't be taken for a real device's. On six measured capacitors it did worse than guessing, being about 60 m²/F too low for two of amorphous Al₂O₃, for which sapphire stood in, and from 7 too low to 9 too high for the others. The permittivities were far better than guessing, but also missed the bars that were set beforehand: the static one through a few crystals with soft modes, and the electronic one narrowly.", "cell": {"method": "Both lattices are from r²SCAN+rVV10 in VASP, and the electrode is strained to fit the film. This is the pair's smallest fit, whose faces needn't be those that would grow. The learned potential PET-MAD, with D3's dispersion, relaxed 32 placings and chose the endings and how the two lie. r²SCAN+rVV10 in our DFT code then relaxed the stack to 0.01 eV/Å, within any symmetry that it nearly had, and with the electrode's last 3 Å held where that potential left it. The DFT runs have no spin. It wasn't searched for unstable modes, and nothing tests whether the two would react.", "film": {"bulk_lattice_lengths_A": [6.605, 6.605, 5.99], "atoms": 84, "thickness_between_outer_atoms_A": 22.2, "plane_at_the_interface_before_relaxing": "2 O"}, "electrode": {"bulk_lattice_lengths_A": [4.455, 4.455, 4.455], "atoms": 40, "thickness_between_outer_atoms_A": 9.0, "plane_at_the_interface_before_relaxing": "4 Ta and 4 C", "strain_in_the_plane": "+4.8% and −4.9%"}, "shortest_distance_across": "2.16 Å, from the electrode's Ta to the film's O"}, "definitions": "The permittivity is along the film's normal. For a film of thickness t, 1/C per area is t/(ε ε₀) plus this one interface's inverse capacitance, and a capacitor's other interface adds its own. t counts from where the film would begin if all its atoms had the density of its middle, and each Å by which that plane is moved into the film adds 11.29/ε m²/F. A negative value only means that the film acts thinner than t. The added oxide thickness is the same quantity in Å of SiO₂. The electrode's imperfect screening is included. A small part of that, the Fermi level's rise within its bands, was worked out from its levels outside the program. Here t counts from 1.65 Å above the electrode's highest atom. Our DFT code's own output counts t from the input's dielectric_boundary, midway between the two sides, and lacks that small part, so it prints another value.", "with_relaxed_ions": {"method": "r²SCAN+rVV10, on 5×4 k-points with 0.15 eV of Gaussian smearing. A charged sheet over the film draws in 3×10¹² electrons per cm², and the values come from a straight line through the potential's change in the film. The ions relax in its field, at 0 K, with the film free along its normal and in shear but clamped in its plane. Constant forces cancel those that the first relaxation left.", "program": "Our DFT code (PAW, 500 eV)", "known_error": "The permittivity was a median of 4% from measurements at room temperature, on 39 crystals, but four of the five measured above 30 came out 18 to 110% too high. The inverse capacitance failed its check, and in trials on about 40 stacks a thicker film, a tighter relaxation or an electrode's finer k-mesh moved it by up to 0.8 m²/F, but for one that then fell into another structure.", "errors_from_the_lines_bend_and_any_leak_alone": {"permittivity": 0.1, "inverse_capacitance_m2_per_F": 0.1}, "static_permittivity": 12.4, "inverse_interface_capacitance_m2_per_F": -1.5, "added_oxide_thickness_A": -0.5}, "with_frozen_ions": {"method": "r²SCAN+rVV10, on 5×4 k-points with 0.15 eV of Gaussian smearing. A charged sheet over the film draws in 3×10¹² electrons per cm², and the values come from a straight line through the potential's change in the film. The ions are frozen.", "program": "Our DFT code (PAW, 500 eV)", "known_error": "The permittivity was 5% too high on average, against 36 measured crystals. This inverse capacitance wasn't compared with measurements. A k-mesh twice as fine moved it by up to 0.3 m²/F on ten electrodes. VASP repeated it within 0.5 on five of the six stacks that had a value in both codes.", "errors_from_the_lines_bend_and_any_leak_alone": {"permittivity": 0.008, "inverse_capacitance_m2_per_F": 0.07}, "electronic_permittivity": 3.83, "inverse_interface_capacitance_m2_per_F": -2.8, "added_oxide_thickness_A": -1.0}, "bulk_crystal": {"method": "The dielectric response of the film's bulk crystal in r²SCAN+rVV10, along the film's normal, at 0 K and in a fixed cell", "program": "our DFT code", "known_error": "Against measurements, the electronic value was 5% too high on average (41 crystals). The static one was a median of 5% off (43), but up to 60% too high where a mode is soft, and over three times too high in rutile.", "pressure_at_this_lattice_GPa": -0.2, "static_permittivity": 12.5, "electronic_permittivity": 3.83}, "structure": {"about": "As relaxed above. The first 84 atoms are the film's.", "cell_in_the_plane_A": [[5.99, 0.0], [0.0, 6.605]], "symbols": "O O Zr Zr Si Si O O O O O O O O Zr Zr Si Si O O O O O O O O Zr Zr Si Si O O O O O O O O Zr Zr Si Si O O O O O O O O Zr Zr Si Si O O O O O O O O Zr Zr Si Si O O O O O O O O Zr Zr Si Si O O O O O O Ta C Ta C Ta C Ta C Ta C Ta C Ta C Ta C Ta C Ta C Ta C Ta C Ta C Ta C Ta C Ta C Ta C Ta C Ta C Ta C", "positions_A": "1.75 6.61 39.29; 2.74 3.30 39.29; 4.43 3.30 38.08; 0.07 6.61 38.08; 2.97 6.61 38.23; 1.53 3.30 38.23; 4.11 5.42 38.25; 0.39 4.49 38.25; 4.11 1.19 38.25; 0.39 2.12 38.25; 2.51 3.30 36.89; 1.99 6.61 36.89; 4.89 3.30 36.04; 5.59 6.61 36.04; 1.52 6.61 34.83; 2.97 3.30 34.83; 5.98 3.30 34.82; 4.50 6.61 34.82; 1.06 2.08 34.82; 3.43 1.22 34.82; 1.06 4.52 34.82; 3.43 5.39 34.82; 5.57 0.00 33.61; 4.91 3.30 33.61; 1.93 0.00 32.74; 2.57 3.30 32.74; 4.49 3.30 31.52; 0.00 0.00 31.52; 3.00 0.00 31.52; 1.50 3.30 31.52; 4.07 5.39 31.52; 0.42 4.52 31.52; 4.07 1.22 31.52; 0.42 2.09 31.52; 2.57 3.30 30.31; 1.92 0.00 30.31; 4.92 3.30 29.44; 5.57 0.00 29.44; 1.50 0.00 28.22; 3.00 3.30 28.22; 0.00 3.30 28.22; 4.49 0.00 28.22; 1.07 2.09 28.22; 3.42 1.22 28.22; 1.07 4.52 28.22; 3.42 5.39 28.22; 5.57 0.00 27.00; 4.92 3.30 27.00; 1.92 0.00 26.14; 2.57 3.30 26.14; 4.49 3.30 24.92; 0.00 0.00 24.92; 3.00 0.00 24.92; 1.50 3.30 24.92; 4.07 5.39 24.92; 0.43 4.52 24.92; 4.07 1.22 24.92; 0.43 2.09 24.92; 2.57 3.30 23.70; 1.92 0.00 23.70; 4.92 3.30 22.83; 5.57 0.00 22.83; 1.50 0.00 21.62; 2.99 3.30 21.62; 5.99 3.30 21.62; 4.50 0.00 21.62; 1.07 2.09 21.62; 3.42 1.22 21.62; 1.07 4.52 21.62; 3.42 5.39 21.62; 5.58 0.00 20.40; 4.90 3.30 20.40; 1.95 6.61 19.54; 2.55 3.30 19.54; 4.45 3.30 18.33; 0.04 0.00 18.33; 3.02 0.00 18.31; 1.48 3.30 18.31; 4.10 5.40 18.31; 0.39 4.51 18.31; 4.10 1.21 18.31; 0.39 2.09 18.31; 2.57 3.30 17.12; 1.93 0.00 17.12; 2.25 0.00 6.21; 3.74 4.95 6.00; 3.74 4.95 8.35; 2.25 3.30 8.27; 2.25 0.00 10.53; 3.75 4.95 10.54; 3.70 4.96 12.77; 2.24 0.00 12.76; 2.22 0.00 14.98; 3.76 4.97 15.02; 5.24 0.00 6.21; 0.75 4.95 6.00; 0.75 4.95 8.35; 5.24 3.30 8.27; 5.25 0.00 10.50; 0.74 4.95 10.54; 0.79 4.95 12.77; 5.24 0.00 12.77; 5.21 0.00 14.86; 0.73 4.94 15.02; 2.25 3.30 6.21; 3.74 1.65 6.00; 3.74 1.65 8.35; 2.25 0.00 8.27; 2.24 3.30 10.53; 3.75 1.65 10.54; 3.70 1.65 12.77; 2.25 3.30 12.76; 2.28 3.30 14.98; 3.76 1.64 15.02; 5.24 3.30 6.21; 0.75 1.65 6.00; 0.75 1.65 8.35; 5.24 0.00 8.27; 5.23 3.30 10.50; 0.74 1.65 10.54; 0.79 1.65 12.77; 5.24 3.30 12.77; 5.28 3.30 14.86; 0.73 1.67 15.02"}, "run_times": ["structure search with the learned potential PET-MAD and D3 (124 atoms): 313 s on 16 vCPUs (AMD EPYC).", "r²SCAN+rVV10 relaxation of the stack in our DFT code (124 atoms): 175 s on 16 vCPUs (AMD EPYC).", "r²SCAN+rVV10 gating of the stack with frozen ions in our DFT code (124 atoms): 371 s on 16 vCPUs (AMD EPYC).", "r²SCAN+rVV10 gating of the stack with relaxed ions in our DFT code (124 atoms): 1,101 s on 16 vCPUs (AMD EPYC).", "r²SCAN+rVV10 dielectric response of the bulk crystal in our DFT code (12 atoms): 70 s on 16 vCPUs (Intel Xeon)."]}